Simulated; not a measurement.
{"formula": "ZnSiAs2", "space_group": "I-42d", "property": "point defect", "of": {"defect": "Zn vacancy"}, "method": {"name": "HSE06 supercell at one k-point, with the atoms held where r²SCAN left them after a search in PBEsol, and corrected for its size", "program": "VASP 6.6.1, with our DFT code for the band gap and the permittivities, and pydefect 0.10.1 for the correction", "known_error": "This sort of defect wasn't checked systematically, but donors' levels deeper than 0.1 eV were 0.3 eV from measured ones on average, and anion vacancies' 0.5 eV."}, "notes": ["Charges from +2 to −2 were calculated, in a supercell of 48 atoms whose images lie 10.4 Å apart. There, at one mean-value k-point, away from Γ, VASP relaxed twelve defect structures with PBEsol, and then, with r²SCAN, the best at each charge that the defect held. A relaxation stops, often at its first step in the second functional, once it is predicted to gain under 4 meV more in the first or 8 meV in the second, and that gain is counted. One that runs out of steps may have up to 50 meV left. The size correction (after Kumagai and Oba) uses a static permittivity of 12.6.", "At a charge of 0 or above, the vacancy's holes can bond the anions around it in many ways. So further starting structures brought those anions together, or moved one towards the empty site. The most promising new structures, if any, were also relaxed in r²SCAN, and count where it finds them clearly lower. A still lower one isn't ruled out.", "The remaining notes are on the crystal's structure and ground state.", "The gap in r²SCAN is typically 20 to 30% too narrow, by our tests."], "caution": "Some of these results are doubtful; see the notes after them.", "structure": {"cell": {"a": 5.606, "c": 10.926}, "sites": [["Zn", "4a", 0, 0, 0], ["Si", "4b", 0, 0, 0.5], ["As", "8d", 0.2628, 0.25, 0.125]], "relaxed_in": "r²SCAN", "starting_structure": "a calculated one from the Materials Project"}, "values": {"host_band_gap_eV": 1.77, "stable_charges": [0, -1, -2], "further_charges_may_be_stable": true, "transition_levels": [{"charges": "0/-1", "above_valence_band_eV": null, "below_conduction_band_eV": null}, {"charges": "-1/-2", "above_valence_band_eV": null, "below_conduction_band_eV": null}]}, "ground_state": {"method": "r²SCAN", "program": "our DFT code", "energy_above_hull_meV_per_atom": 0, "magnetic_order": "none"}, "notes_on_the_results": {"notes": ["VASP then ran HSE06 on four of the defect's structures and on the perfect cell, with the atoms held. Those are the states that were stable in r²SCAN or might become so, and the hybrid hasn't tested any other charge. The valence-band top is the perfect cell's highest level, moved by r²SCAN's step from its k-point to the true top, and the gap of 1.8 eV is HSE06's by our DFT code.", "A carrier is widely spread in the hybrid. In so small a cell its exchange with itself and the size correction then make its level too deep, so that isn't settled. In our tests such acceptors came out 0.15 to 0.35 eV deeper than measured.", "As the Fermi level rises through the gap, the defect's charge goes from 0 to −1, then −2. (0/−1) isn't settled, and came out 0.15 eV above the valence-band top and 1.61 eV below the conduction-band bottom. (−1/−2) isn't settled, and came out 0.49 eV above the valence-band top and 1.27 eV below the conduction-band bottom. No positive state was found to be stable in the gap (though the crossing (+2/0) lies only 0.15 eV inside the valence band).", "Counting from the valence-band top, the study from r²SCAN's energies, in the same gap, has (0/−1) not settled; (−1/−2) at 0.32 eV.", "At a charge of −2, its 4 nearest As (at first 2.45 Å away) move about 0.2 Å inwards. At a charge of −1, with one unpaired electron, its 4 nearest As (at first 2.45 Å away) move about 0.2 Å inwards. At a charge of 0, its 4 nearest As (at first 2.45 Å away) move about 0.25 Å inwards.", "At a charge of 0 and −1 a carrier has a wide orbital, which in so small a cell gains up to 0.13 eV too much by exchange with itself, so it may be bound that much less.", "The study in r²SCAN has these doubts, which the hybrid hasn't tested. With the Fermi level at the valence-band top, Si on Zn's site and a distant vacancy of Si together cost 0.5 eV less, so there this vacancy may turn into such a pair."]}, "run_times": {"this_property": ["Our DFT code, r²SCAN single point (8 atoms, 75 k-points): 4 s on 4 vCPUs (AMD EPYC).", "Our DFT code, HSE06 single point with band energies (8 atoms, 5×5×5 k-mesh, bands at 3 k-points): 44 s on 16 vCPUs (AMD EPYC).", "Our DFT code, r²SCAN single point with band energies (8 atoms, 5×5×5 k-mesh, bands at 4 k-points): 4 s on 4 vCPUs (AMD EPYC).", "Our DFT code, r²SCAN DFPT Γ-point phonons, permittivity and Born charges with their ground state (8 atoms, 147 k-points, 9×9×9 k-mesh for the density and further k-points of its own for the field's response): 49 s on 16 vCPUs (AMD EPYC).", "pydefect, finite-size charge corrections, 12 runs: 2 to 3 s each on 4 vCPUs, summing to 26 s.", "Its runs, timed or not, include those on the perfect crystal, and the semilocal search for the defect's structures."]}}